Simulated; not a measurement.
{"formula": "Fe3Pd12Ga", "space_group": "P4/mmm", "property": "magnetic ground state among collinear orders", "method": {"name": "r²SCAN", "program": "dft", "known_error": "On metals of V to Ni other than oxides and halides in our tests, it told rightly whether a magnet has a net moment or is an antiferromagnet in 82 of 96, made strong magnets' net moments 14% too large on average, and gave moments to 13 of 22 that have no magnetic order. Its competing phases and elements may have used any of our builds. Put on one zero, their energies agreed within 0.13 meV per atom in nine of ten, but about one magnetic run in fifty ended in another state."}, "notes": ["The moments are spins alone, and a site's is that within a sphere whose radius is about 0.4 of its atom's shortest bond.", "A label such as Fe1 counts that element's sites, in the structure's order.", "Moments that are too large can reverse the polarisation's sign, as they do in iron.", "r²SCAN puts the magnetic metals Cr, Fe and Co too low in energy beside many of their compounds, so one that has been made can seem unstable, most of all where that element is among its competing phases.", "In our tests r²SCAN made most magnetic metals' net moments too large, a few by over half. A weak moment can be several times too large, and even a large one may not be real."], "caution": "Some of these results are doubtful; see the notes after them.", "values": {"magnetic_order": "ferromagnetic", "kind_of_order_is_decided_in_this_method": false, "net_moment_μB_per_formula_unit": 13.49, "magnetisation_T": 0.68, "site_moments_μB": {"Fe1": 3.54, "Fe2": 3.56, "Pd1": 0.37, "Pd2": 0.11, "Pd3": 0.32, "Pd4": 0.35, "Pd5": 0.23}, "spin_polarisation_at_fermi_level_percent": -47, "list_of_orders": [{"order": "parallel spins", "energy_meV_per_magnetic_atom": 0}, {"order": "spins opposed in none of the Fe1–Fe1 pairs at 3.87 Å, none of the Fe1–Fe2 pairs at 3.88 Å and all of the Fe2–Fe2 pairs at 7.68 Å", "energy_meV_per_magnetic_atom": 8.4}, {"order": "spins opposed in 1/4 of the Fe1–Fe1 pairs at 3.87 Å, none of the Fe1–Fe2 pairs at 3.88 Å and none of the Fe2–Fe2 pairs at 7.68 Å", "energy_meV_per_magnetic_atom": 76}, {"order": "spins opposed in all of the Fe1–Fe1 pairs at 3.87 Å, none of the Fe1–Fe2 pairs at 3.88 Å and all of the Fe2–Fe2 pairs at 7.68 Å", "energy_meV_per_magnetic_atom": 113}]}, "structure": {"cell": {"a": 3.87, "c": 15.436}, "sites": [["Fe", "1a", 0, 0, 0], ["Fe", "2g", 0, 0, 0.2511], ["Pd", "1c", 0.5, 0.5, 0], ["Pd", "1d", 0.5, 0.5, 0.5], ["Pd", "2h", 0.5, 0.5, 0.2483], ["Pd", "4i", 0, 0.5, 0.1241], ["Pd", "4i", 0, 0.5, 0.3729], ["Ga", "1b", 0, 0, 0.5]], "relaxed_in": "r²SCAN", "starting_structure": "a calculated one from the Alexandria database"}, "ground_state": {"method": "r²SCAN", "program": "dft", "energy_above_hull_meV_per_atom": 18}, "notes_on_the_results": {"notes": ["By their coarse meshes of k-points, the list's energies can be several meV off.", "The polarisation is averaged over about 0.1 eV, and is negative since it favours the minority spin.", "The magnetic order is undecided, since the lowest states are too close to rank with confidence. One of them has opposed spins and no net moment, and the values are for another.", "This is the lowest state found from 16 collinear starts. The list's distances and energies, per Fe, are from rougher runs with fewer k-points, on the structure relaxed from parallel spins. With the two compared states relaxed and with the full k-points, the best other state lies 3.2 meV per Fe higher. The list leaves out further states, from +79 up."]}}